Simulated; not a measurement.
{"formula": "GeSe2", "space_group": "P2_1/c", "property": "vacancy", "of": {"defect": "Se vacancy", "site": ["Se", "4e", 0.3278, 0.6071, 0.3863], "charge": 0}, "method": {"name": "r²SCAN+rVV10 supercell, relaxed in a fixed cell", "program": "dft", "known_error": "In 25 pure metals the vacancy's energy was 0.3 eV from the measured one on average and up to 1.1 eV off, and five vacancies other than O's in compounds with a gap were 0.2 to 1.1 eV too low; no alloy or metallic compound was checked, and of magnetic compounds only two oxides, whose O vacancies were 0.3 and 0.9 eV too high."}, "notes": ["It is in a supercell of 96 atoms that repeats every 13.7 Å.", "In the compound the chemical potential of Se is at most its element's, and wherever it is lower, the vacancy costs less by as much.", "Only the neutral defect was calculated, though in a crystal with a gap a charged one may cost less.", "An element's sites are numbered in the order in which the structure lists them.", "The remaining notes are on the crystal's structure and ground state.", "A real form can lie above another if it is made at high pressure or temperature. DFT can also misrank two forms, as r²SCAN puts rutile above anatase, and hcp Co above bcc.", "The gap in r²SCAN+rVV10 is typically 20 to 30% too narrow, by our tests."], "caution": "The crystal's structure or ground state is in some doubt; see the notes after the results.", "structure": {"cell": {"a": 7.035, "b": 16.937, "c": 11.844, "beta": 90.84}, "sites": [["Ge", "4e", 0.1708, 0.1492, 0.2772], ["Ge", "4e", 0.1592, 0.5005, 0.2994], ["Ge", "4e", 0.342, 0.1537, 0.7216], ["Ge", "4e", 0.326, 0.6903, 0.2269], ["Se", "4e", 0.0824, 0.6605, 0.0948], ["Se", "4e", 0.1585, 0.2449, 0.1334], ["Se", "4e", 0.174, 0.0223, 0.1927], ["Se", "4e", 0.2296, 0.116, 0.9019], ["Se", "4e", 0.2774, 0.0358, 0.6195], ["Se", "4e", 0.326, 0.6775, 0.791], ["Se", "4e", 0.3278, 0.6071, 0.3863], ["Se", "4e", 0.4259, 0.1705, 0.4034]], "relaxed_in": "r²SCAN+rVV10", "starting_structure": "a calculated one from the Materials Project"}, "values": {"formation_energy_with_its_atom_put_in_its_element_eV": 1.26, "the_same_with_no_atom_moved_eV": 2.13, "element_as": "trigonal Se (space group P3_121)", "change_of_net_moment_muB": 0.0}, "ground_state": {"method": "r²SCAN+rVV10", "program": "dft", "energy_above_hull_meV_per_atom": 9, "magnetic_order": "none"}, "notes_on_the_results": {"notes": ["Of the sites that DFT relaxed, the cheapest is Se7.", "Relaxing moves the nearest atoms: 2 Ge by 0.21 to 0.33 Å inwards. The only distance that shortens by 0.4 Å or more, to under 3.6 Å, is Ge–Ge, from 3.53 to 2.57 Å. Further out, 2 Se move by 0.6 to 0.8 Å.", "The crystal's gap in r²SCAN+rVV10 is 1.85 eV, and the vacancy leaves no level deep in it, and no free electrons or holes. Its filled levels lie in the valence band or near it, so any electrons that it frees lie that low, which doesn't rule out a deep donor.", "A learned potential (PET-OMat) gave DFT its first guesses. It also pushed the atoms around this vacancy to look for other minima, and the lowest that it reached in that way led DFT to a higher form. From the undistorted crystal, DFT reached the same energy. Also relaxed: Se2 from its first guess, 0.01 eV higher (its largest move is Se's 0.66 Å and its shortest new contact is Ge–Ge at 2.62 Å); Se3, 0.11 eV higher (its largest move is Se's 0.74 Å and its shortest new contact is Ge–Ge at 2.58 Å); Se6, 0.13 eV higher (its largest move is Se's 0.85 Å and its shortest new contact is Ge–Ge at 2.60 Å); Se8 from its first guess, 0.20 eV higher; Se1 from its first guess, 0.21 eV higher; Se2 from a pushed guess, 0.41 eV higher; Se8 from a pushed guess, 0.41 eV higher; Se4, 0.46 eV higher; Se5, 0.53 eV higher; Se7 from a pushed guess, 0.60 eV higher; Se1 from a pushed guess, 0.69 eV higher.", "The remaining notes are on the crystal's structure and ground state.", "The crystal lies 9 meV per atom above another structure of this formula, one from the Materials Project in space group I-42d, whose strongest bonds, judged by their lengths, form a three-dimensional network."]}, "run_times": {"this_property": ["The learned potential PET-OMat, relaxations of a supercell with a vacancy (95 atoms, 8 defect positions): 6.6 min on 16 vCPUs (AMD EPYC).", "r²SCAN+rVV10 relaxation in a fixed cell, 22 runs (4 k-points): from 2.1 min (95 atoms, 7 steps) to 5.4 min (95 atoms, 17 steps) on 16 vCPUs (AMD EPYC), summing to 61 min.", "r²SCAN+rVV10 single point, 56 runs: from 22 s (48 atoms, 8 k-points) to 3.0 min (95 atoms, 4 k-points, spin-polarised) on 16 vCPUs (AMD EPYC), summing to 1.8 h.", "Together these used 47 vCPU-hours.", "Its runs, timed or not, include those on the perfect crystal, but not any shared ones behind its element's energy."]}}